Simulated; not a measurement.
{"material": "amorphous Al₆₃Hf₁₆Zr₁₆Si₅ oxide", "family": "amorphous high-κ oxides", "design": {"base": "Al", "second": "Hf", "second_percent": 16, "third": "Zr", "third_percent": 16, "fourth": "Si", "fourth_percent": 5, "nitrogen": 0}, "nominal_atomic_percent": {"Al": 23.46, "Hf": 5.96, "O": 62.76, "Si": 1.86, "Zr": 5.96}, "method": "One cell of this glass, which learned potentials quenched from the melt and DFT then relaxed. One cell's values scatter about the glass's. Springs kept the hot anions from pairing. So fast a quench leaves more disorder than a real glass has, and the composition may really crystallise or unmix. VASP then calculated the cells in r²SCAN+rVV10 at one k-point, without spin. A cell counts as relaxed if no force is over 0.15 eV/Å. A learned potential proposes how the ions follow a strain or a field, and directions in which it slides are pinned. That can leave one cell's modulus a fifth too high. The moduli are Voigt's averages, an upper bound. Neighbours are counted within 1.32 times the cation's usual distance to its three nearest anions, and their means are over the cations. The mean bond length averages each kind of bond's median. The formation energy is from the elements' crystals and molecules, whose runs had their own cutoff and k-meshes, with no correction. The electrons' responses are plain r²SCAN's. The spectrum is of independent electrons on a finer mesh, with the empty bands raised by HSE06's shift. Tauc's line is fitted where α is 30,000 to 200,000 per cm, and no gap is given where it ends well below the cells' lowest transitions. The index is at 633 nm, from ε∞ in a finite field, with that spectrum's dispersion.", "check_against_measurements": {"summary": "Against measurements on dense films and bulk glasses of oxides and oxynitrides, this method's mean error, and its root-mean-square error in a change, were: density 1% low and 5% (45 cases); Young's modulus 18% low and 21% (29 cases); index 1% high and 3% (34 cases); dielectric constant κ 3% low and 37% (76 cases); Tauc gap 13% low and 23% (31 cases, and 1 with no value). Over amorphous materials of all sorts, they were 1% high and 2% for 50 bond lengths, and 1% high and 13% for 53 coordination numbers. No formation energy or thermal conductivity was compared.", "properties": {"density": {"bar": "met", "least_change_taken_as_resolved": "12%"}, "Young's modulus": {"bar": "missed, with an error in a change of 21% (23% among films), against a bar of 11% and 64% for predicting no change", "least_change_taken_as_resolved": "26%"}, "refractive index": {"bar": "missed, with an error in a change of 4.1% among films, against a bar of 3.5% and 19% for predicting no change", "least_change_taken_as_resolved": "7%"}, "dielectric constant κ": {"bar": "missed, with an error in a change of 37% (45% among films), against a bar of 15% and 90% for predicting no change", "least_change_taken_as_resolved": "57%"}, "Tauc gap": {"bar": "missed, with an error in a change of 23%, against a bar of 9% and 39% for predicting no change", "least_change_taken_as_resolved": "26%"}, "mean bond length": {"bar": "missed, with an error in a change of 2.7% among films, against a bar of 2% and 22% for predicting no change", "least_change_taken_as_resolved": "4%"}, "mean coordination number": {"bar": "missed, with an error in a change of 13% (15% among films), against a bar of 10% and 69% for predicting no change", "least_change_taken_as_resolved": "17%"}}}, "atoms_in_the_cell": {"Al": 24, "Hf": 6, "O": 64, "Si": 2, "Zr": 6}, "density_g_per_cm3": 4.955, "youngs_modulus_gpa": 174.969, "mean_coordination": 5.421, "mean_bond_length_angstrom": 1.942, "formation_energy_ev_per_atom": -3.375, "bulk_modulus_gpa": 145.977, "shear_modulus_gpa": 67.284, "failures": [], "structure_from_the_learned_potential": {"cubic_cell_side_angstrom": 10.414, "positions_angstrom": {"Al": [[9.972, 0.074, 9.612], [0.0, 5.154, 9.014], [3.768, 8.972, 0.382], [1.187, 8.259, 1.442], [5.459, 9.455, 8.107], [0.405, 3.845, 6.09], [0.297, 0.981, 2.754], [2.658, 5.592, 0.167], [1.49, 8.437, 9.097], [5.353, 2.282, 8.285], [6.864, 5.553, 6.99], [0.029, 8.218, 4.065], [3.666, 1.563, 1.406], [4.074, 4.205, 2.986], [3.021, 8.488, 6.193], [4.688, 6.334, 5.652], [7.152, 7.695, 4.281], [5.995, 9.554, 1.712], [6.268, 3.522, 0.698], [8.21, 1.206, 0.791], [8.325, 9.295, 6.789], [8.132, 0.261, 4.731], [5.296, 9.829, 4.883], [2.434, 9.857, 3.462]], "Hf": [[4.474, 7.16, 2.898], [0.824, 4.912, 2.874], [8.705, 3.212, 3.267], [3.252, 4.78, 7.642], [5.697, 6.682, 9.932], [8.703, 7.763, 9.077]], "O": [[4.761, 3.037, 1.71], [3.731, 2.87, 8.15], [9.711, 9.556, 8.031], [0.506, 7.205, 8.194], [1.336, 4.611, 0.959], [8.434, 1.056, 9.45], [8.79, 7.408, 6.914], [10.216, 2.383, 6.799], [9.202, 4.942, 2.31], [5.816, 8.959, 3.359], [6.516, 6.61, 2.953], [5.143, 5.02, 6.88], [2.44, 9.783, 10.0], [0.179, 2.803, 2.265], [2.698, 2.102, 0.028], [0.906, 1.205, 4.522], [7.933, 4.212, 7.186], [2.363, 1.2, 6.596], [0.023, 8.816, 10.312], [6.497, 6.661, 5.62], [4.88, 0.617, 8.672], [9.634, 9.489, 5.211], [6.186, 2.253, 6.749], [7.644, 2.723, 1.511], [0.744, 6.97, 2.613], [8.973, 1.184, 3.474], [2.32, 1.066, 2.497], [0.773, 1.169, 8.933], [4.652, 9.403, 6.541], [1.761, 4.912, 9.048], [4.1, 7.876, 4.743], [2.167, 3.87, 6.114], [10.299, 5.165, 7.155], [9.397, 6.153, 10.063], [1.775, 9.089, 4.978], [2.926, 8.638, 2.169], [3.245, 6.733, 6.758], [4.609, 0.089, 1.106], [7.218, 3.406, 4.538], [4.432, 5.491, 4.12], [6.395, 0.926, 4.548], [7.188, 9.182, 5.33], [0.401, 6.902, 5.267], [6.583, 5.26, 0.773], [7.508, 7.81, 0.273], [2.16, 7.358, 0.063], [4.654, 2.916, 4.513], [4.646, 8.371, 9.226], [3.798, 0.279, 4.334], [7.006, 6.465, 8.5], [8.731, 7.703, 3.425], [2.026, 9.304, 7.575], [4.138, 5.493, 9.525], [7.469, 10.271, 1.451], [3.618, 5.629, 1.771], [0.603, 9.525, 2.729], [10.056, 0.939, 0.892], [5.141, 8.004, 1.11], [2.428, 3.73, 3.423], [7.171, 9.116, 8.136], [6.401, 2.943, 9.472], [10.178, 4.089, 4.492], [8.445, 0.746, 6.46], [9.799, 3.506, 9.371]], "Si": [[10.275, 6.754, 6.736], [6.079, 2.434, 5.128]], "Zr": [[2.741, 2.102, 4.793], [2.785, 0.937, 8.598], [8.118, 6.498, 1.71], [0.49, 0.304, 6.397], [0.749, 2.709, 0.23], [8.443, 2.468, 7.836]]}}, "structure_relaxed_by_dft": {"cubic_cell_side_angstrom": 10.389, "positions_angstrom": {"Al": [[9.95, 0.075, 9.593], [10.375, 5.142, 9.007], [3.749, 8.94, 0.379], [1.18, 8.254, 1.428], [5.445, 9.438, 8.093], [0.391, 3.835, 6.091], [0.297, 0.983, 2.74], [2.647, 5.574, 0.171], [1.491, 8.412, 9.07], [5.338, 2.282, 8.271], [6.859, 5.533, 6.965], [0.044, 8.204, 4.056], [3.669, 1.554, 1.397], [4.061, 4.196, 2.979], [3.016, 8.473, 6.174], [4.683, 6.315, 5.645], [7.139, 7.669, 4.259], [5.992, 9.512, 1.685], [6.256, 3.521, 0.699], [8.195, 1.204, 0.8], [8.308, 9.265, 6.754], [8.106, 0.257, 4.708], [5.274, 9.787, 4.863], [2.42, 9.844, 3.447]], "Hf": [[4.465, 7.144, 2.891], [0.818, 4.908, 2.886], [8.685, 3.205, 3.267], [3.239, 4.767, 7.625], [5.678, 6.655, 9.903], [8.669, 7.76, 9.049]], "O": [[4.758, 3.027, 1.706], [3.718, 2.862, 8.124], [9.685, 9.526, 8.018], [0.496, 7.186, 8.183], [1.318, 4.61, 0.962], [8.404, 1.033, 9.434], [8.77, 7.393, 6.882], [10.192, 2.367, 6.789], [9.184, 4.932, 2.314], [5.799, 8.935, 3.332], [6.502, 6.598, 2.932], [5.135, 5.003, 6.872], [2.423, 9.763, 9.982], [0.183, 2.803, 2.268], [2.704, 2.105, 0.021], [0.906, 1.188, 4.503], [7.925, 4.191, 7.159], [2.354, 1.204, 6.582], [0.028, 8.798, 10.296], [6.492, 6.634, 5.6], [4.882, 0.622, 8.673], [9.609, 9.458, 5.208], [6.167, 2.247, 6.738], [7.631, 2.72, 1.508], [0.74, 6.963, 2.595], [8.953, 1.178, 3.461], [2.309, 1.061, 2.467], [0.768, 1.164, 8.893], [4.634, 9.409, 6.534], [1.748, 4.898, 9.027], [4.128, 7.876, 4.748], [2.148, 3.864, 6.106], [10.266, 5.15, 7.153], [9.364, 6.144, 10.054], [1.771, 9.04, 4.947], [2.921, 8.621, 2.165], [3.233, 6.721, 6.746], [4.607, 0.08, 1.09], [7.195, 3.411, 4.529], [4.414, 5.482, 4.115], [6.373, 0.922, 4.54], [7.165, 9.153, 5.306], [0.407, 6.859, 5.239], [6.569, 5.253, 0.771], [7.472, 7.812, 0.267], [2.172, 7.345, 0.06], [4.634, 2.916, 4.509], [4.623, 8.344, 9.193], [3.783, 0.278, 4.32], [7.001, 6.441, 8.476], [8.72, 7.686, 3.41], [2.02, 9.279, 7.553], [4.125, 5.459, 9.505], [7.471, 10.239, 1.466], [3.602, 5.608, 1.768], [0.599, 9.509, 2.721], [10.039, 0.942, 0.89], [5.12, 7.968, 1.097], [2.416, 3.723, 3.416], [7.15, 9.083, 8.105], [6.398, 2.944, 9.446], [10.148, 4.068, 4.495], [8.414, 0.744, 6.441], [9.771, 3.492, 9.357]], "Si": [[10.256, 6.733, 6.716], [6.062, 2.43, 5.117]], "Zr": [[2.727, 2.103, 4.782], [2.78, 0.936, 8.578], [8.124, 6.491, 1.692], [0.48, 0.318, 6.395], [0.758, 2.711, 0.237], [8.409, 2.449, 7.833]]}}, "run_times": ["melt and quench on the learned potential PET-MAD-S 1.6 (with VASP's single points, to correct its pressure), 6 runs (102 atoms): 5,343 to 7,829 s each on 4 vCPUs (AMD EPYC).", "r²SCAN+rVV10 relaxation in VASP, 6 runs (102 atoms): 256 to 398 s each on 16 vCPUs (AMD EPYC, Intel Xeon).", "r²SCAN response to a field in VASP, 4 runs (102 atoms): 628 to 1,842 s each on 16 vCPUs (AMD EPYC, Intel Xeon).", "r²SCAN+rVV10 force constants in VASP, 4 runs (102 atoms): 429 to 797 s each on 16 vCPUs (AMD EPYC, Intel Xeon).", "r²SCAN+rVV10 elastic constants in VASP, 6 runs (102 atoms): 772 to 1,005 s each on 16 vCPUs (AMD EPYC).", "HSE06 levels in VASP, 4 runs (102 atoms): 116 to 252 s each on 16 vCPUs (AMD EPYC).", "r²SCAN optical spectrum in VASP, 4 runs (102 atoms): 430 to 749 s each on 16 vCPUs (AMD EPYC)."]}